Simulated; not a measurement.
{"formula": "BiGaO3", "space_group": "P4mm", "property": "relaxed structure and formation energy", "method": {"name": "r²SCAN", "program": "dft", "known_error": "On oxides and halides in our tests, it missed measured formation enthalpies by 0.07 eV per atom and volumes by 1% on average. Its competing phases and elements may have used any of our builds. Put on one zero, their energies agreed within 0.13 meV per atom in nine of ten, but about one magnetic run in fifty ended in another state."}, "notes": ["The values with spin–orbit coupling rest on a further run, with no atom moved. All the others leave it out. In our tests on four compounds of Pb, formation energies lay 0.12 eV per atom below measured enthalpies on average without the coupling, and 0.03 below with it.", "The hull is built from a list of measured and predicted phases of these elements, in the same method. Most of those were relaxed by a learned potential and then loosely by DFT, which in a few left the potential's cell as it was.", "Without spin–orbit coupling, which lowers free atoms of Tl, Pb, Bi and Po, the cohesive energy is too high.", "A label such as O1 counts that element's sites, in the structure's order.", "The formation energy is relative to rhombohedral Bi, α-Ga and O₂ molecules.", "With spin–orbit coupling a gap in r²SCAN is usually too narrow, so it needn't be nearer the real one than the gap without."], "caution": "Some of these results are doubtful; see the notes after them.", "values": {"formation_energy_eV_per_atom": -1.667, "energy_above_hull_meV_per_atom": 35, "cohesive_energy_eV_per_atom": 4.4, "band_gap_eV": 2.3, "gap_is_direct": false, "least_direct_gap_eV": 3.2, "density_g_per_cm3": 8.46, "volume_Å3_per_atom": 12.82, "magnetic_order": "none", "formation_energy_with_spin_orbit_eV_per_atom": -1.57, "band_gap_with_spin_orbit_eV": 2.0, "least_direct_gap_with_spin_orbit_eV": 2.81, "dimensions_of_bonding": 3, "is_polar": true, "nearest_neighbours_Å": {"Ga–O": 1.82, "Bi–O": 2.31}, "neighbours": {"Bi": "8 O (4 at 2.31 and 4 at 2.73 Å)", "Ga": "5 O (1 at 1.82 and 4 at 1.96 Å) [GaO₅ square pyramid]", "O1": "1 Ga at 1.82 Å and 4 Bi at 2.73 Å", "O2": "2 Ga at 1.96 Å (139° apart) and 2 Bi at 2.31 Å"}, "shortest_distances_of_other_pairs_Å": {"Bi–Ga": 3.33, "Bi–Bi": 3.67, "Ga–Ga": 3.67}, "lowest_mixture_of_other_formulas": [{"formula": "Bi2Ga4O9", "space_group": "Pbam", "share_of_atoms": 0.75, "formation_energy_eV_per_atom": -1.841, "structure_is_from": "the Materials Project"}, {"formula": "Bi2O3", "space_group": "P2_1/c", "share_of_atoms": 0.25, "formation_energy_eV_per_atom": -1.284, "structure_is_from": "the Materials Project"}], "energy_above_that_mixture_meV_per_atom": 35}, "structure": {"cell": {"a": 3.675, "c": 4.746}, "sites": [["Bi", "1a", 0, 0, 0], ["Ga", "1b", 0.5, 0.5, 0.4394], ["O", "1b", 0.5, 0.5, 0.8218], ["O", "2c", 0.5, 0, 0.2947]], "relaxed_in": "r²SCAN", "before_relaxation": {"source": "a calculated one from the Open Quantum Materials Database", "space_group": "P4mm", "cell": {"a": 3.687, "c": 4.642}, "sites": [["Bi", "1a", 0, 0, 0], ["Ga", "1b", 0.5, 0.5, 0.4483], ["O", "1b", 0.5, 0.5, 0.8411], ["O", "2c", 0.5, 0, 0.306]]}}, "notes_on_the_results": {"notes": ["A learned potential took the relaxation's first steps, and DFT finished it. Its relaxation looked for no distortion of lower symmetry, except any that an order of spins or orbitals brings. A separate calculation of its harmonic phonons, in the same method, gave an imaginary mode. That may mean that the crystal would distort at 0 K. These values are for the structure as given.", "Through its 8 O, Bi shares faces with 4 Bi, edges with 4 Ga, and corners with 4 Bi and 4 Ga. Through its 5 O, Ga shares edges with 4 Bi, and corners with 4 Bi and 4 Ga (Ga–O–Ga 139°).", "The strongest bonds, judged by their lengths, form layers, but the longer bonds between those, of which the shortest is Bi–O at 2.73 Å, add up to enough for the network to count as three-dimensional.", "Another structure of this formula, a measured one (COD 4002370) in space group Pcca, lies 19 meV per atom below the crystal. That structure has a formation energy of −1.686 eV per atom and 13.9 Å³ per atom, and is listed with 20 atoms in its primitive cell. On its own mesh of k-points, that structure's gap is 2.4 eV in r²SCAN.", "No moments survive from a start with parallel spins.", "The band gap is indirect, from X to Z. The least direct gap lies at X.", "Without spin–orbit coupling, a wide gap in r²SCAN of an oxide of Bi is typically within about 10% of the measured edge of absorption."]}, "run_times": {"relaxation_and_ground_state": ["The learned potential PET-MAD, first guess at the structure, which DFT may not use (5 atoms): 10 s on 4 vCPUs (Intel Xeon).", "r²SCAN single point, 2 runs (5 atoms): 5 s (150 k-points, spin-polarised) and 5 s (96 k-points) on 4 vCPUs (AMD EPYC).", "r²SCAN relaxation, 2 runs (5 atoms): 6 s (150 k-points, 7 steps) and 8 s (588 k-points, 2 steps) on 4 vCPUs (AMD EPYC).", "r²SCAN single point with band energies, 2 runs (5 atoms, 150 k-points): 3 s (bands at 7 k-points) and 7 s (bands at 91 k-points) on 4 vCPUs (AMD EPYC).", "r²SCAN+SOC single point with band energies, 2 runs (5 atoms, 96 k-points): 7 s (with a search for the band edges over many further k-points) and 8 s (bands at 11 k-points) on 4 vCPUs (AMD EPYC).", "Together these used 3.9 vCPU-minutes."]}}